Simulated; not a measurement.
{"formula": "NaLi2PuCl6", "space_group": "R3", "property": "orbital make-up of the electronic states", "method": {"name": "r²SCAN+U (U = 1 eV on Pu), with Löwdin's projections of the states", "program": "dft", "known_error": "We haven't tested it with a U on an f shell, and without a U another choice of orbitals often changes a share by 10 to 60% of itself, and typically moves a centre by 0.1 eV, or by 0.3 for an early metal's d and 0.7 for a metal's p."}, "notes": ["The DFT code projects the states on free atoms' orbitals, made orthogonal by Löwdin's method, and our own script averages over energy, so counts and shares are approximate.", "A shell's centre is the mean energy of the middle 80% of its filled states, over all its element's atoms, and its marks are the means around their 10% and 90% points. Its count includes its share of the bonds, so a formally empty shell has one too.", "Energies are from the valence-band top, and states are counted down to −12 eV, or −17 for Pu 6d and Cl 3p. A shell may have gaps between its marks, so its centre is a mean and needn't be a level. Weight in a distant band can pull a mark far out, and the centre too.", "The U lowers the filled states of the shell that it acts on and raises the empty ones, so these figures depend on its size.", "In reality the 5f states of Pu are much changed by spin–orbit coupling and by correlation, which are left out, so their figures are only a rough guide.", "The shares of the highest filled and the lowest empty state are means over any states that are degenerate with them. Those within 0.3 eV can differ, since a flatter band nearby can outweigh that state.", "The rest of the states lies in shells that aren't named, such as most elements' outer s, or in no orbital, as between the atoms. Most metals' empty p shells aren't projected on, so their neighbours' counts and shares take in part of that weight.", "The d shell of Pu is wide enough to take in part of the neighbours' states, so its weight in the filled states can be too high.", "The remaining notes are on the crystal's structure and ground state.", "With spin–orbit coupling a gap in r²SCAN+U is usually too narrow, so it needn't be nearer the real one than the gap without.", "r²SCAN+U can choose the wrong magnetic order, or give one to a crystal that really has none."], "caution": "The crystal's structure or ground state is in some doubt; see the notes after the results.", "structure": {"cell": {"a": 6.716, "c": 18.219}, "sites": [["Na", "3a", 0, 0, 0], ["Li", "3a", 0, 0, 0.2031], ["Li", "3a", 0, 0, 0.7063], ["Pu", "3a", 0, 0, 0.5056], ["Cl", "9b", 0.0355, 0.3422, 0.7722], ["Cl", "9b", 0.0456, 0.7033, 0.2713]], "relaxed_in": "r²SCAN+U (U = 1 eV on Pu)", "starting_structure": "a calculated one from the Alexandria database"}, "values": {"filled_shells": {"Pu 6d": {"electrons_per_atom": 1.8, "centre_eV": null, "lower_mark_eV": null, "upper_mark_eV": -2.5}, "Pu 5f": {"electrons_per_atom": 5.2, "centre_eV": -0.55, "lower_mark_eV": -2.3, "upper_mark_eV": 0.0}, "Cl 3p": {"electrons_per_atom": 5.5, "centre_eV": -2.7, "lower_mark_eV": -3.8, "upper_mark_eV": -1.9}}, "shares_within_0.3_eV_of_the_valence_band_top_percent": {"Pu 5f": 93, "Cl 3p": 6, "the rest": 1}, "shares_within_0.3_eV_of_the_conduction_band_bottom_percent": {"Pu 5f": 93, "Cl 3p": 6, "the rest": 2}, "shares_of_the_highest_filled_state_percent": {"Pu 5f": 98, "Cl 3p": 1}, "shares_of_the_lowest_empty_state_percent": {"Pu 5f": 93, "Cl 3p": 5, "the rest": 2}, "other_spins_edge_below_the_valence_band_top_eV": 1.73, "other_spins_edge_above_the_conduction_band_bottom_eV": 1.67, "top_and_bottom_have_opposite_spins": false}, "ground_state": {"method": "r²SCAN+U", "program": "dft", "energy_above_hull_meV_per_atom": 28, "magnetic_order": "ferromagnetic", "kind_of_order_is_decided_in_this_method": false}, "notes_on_the_results": {"notes": ["Part of Pu 6d lies far down, among the s bands, which pull its lower mark down to −14.9 eV, and can pull its centre too, which comes out at −5.93 eV, so neither is given as a value.", "The remaining notes are on the crystal's structure and ground state.", "The ground state's moments on plutonium are the spins alone, without the orbital moments that spin–orbit coupling brings. The real moments on plutonium, and their order, may be quite different, or they may vanish.", "The magnetic order is undecided, since the lowest states are too close to rank with confidence.", "An order of the f orbitals shifts atoms by up to 0.05 Å, which is averaged out in the structure that is given.", "The electrons with a U may settle in several states, and this is the lowest that a search found in this cell."]}, "run_times": {"this_property": ["r²SCAN+U single point with density of states (10 atoms, 100 k-points, 900-point k-mesh for the density of states, spin-polarised): 3.5 min on 16 vCPUs (Intel Xeon)."]}}